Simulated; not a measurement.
{"formula": "VGaAsO", "space_group": "P4/nmm", "property": "magnetic moments under pressure", "method": {"name": "r²SCAN, from cells of slightly less and more volume with the shape and atoms relaxed, at 0 K", "program": "dft", "known_error": "In our tests of r²SCAN on three strongly magnetic metals, the net moment's fall with pressure was within 12% of the measured one in two of them, but three times too small in YFe₂, and in 29 crystals whose d ln m/d ln V was 1 or more, another meta-GGA found no magnetic order in half, and typically differed by a factor of two in the rest."}, "notes": ["The remaining notes are on the crystal's structure and ground state.", "r²SCAN can give a metal moments that are too large, or that the real one lacks, and can choose the wrong order."], "caution": "The crystal's structure or ground state is in some doubt; see the notes after the results.", "structure": {"origin_choice": 2, "cell": {"a": 4.105, "c": 8.451}, "sites": [["V", "2c", 0.25, 0.25, 0.5255], ["Ga", "2a", 0.75, 0.25, 0], ["As", "2c", 0.25, 0.25, 0.8294], ["O", "2b", 0.75, 0.25, 0.5]], "relaxed_in": "r²SCAN", "starting_structure": "a calculated one from the Open Quantum Materials Database"}, "values": {"log_moment_slope_with_log_volume": 0.44, "hydrostatic_bulk_modulus_GPa": 64.2}, "ground_state": {"method": "r²SCAN", "program": "dft", "energy_above_hull_meV_per_atom": 341, "magnetic_order": "antiferromagnetic"}, "notes_on_the_results": {"notes": ["With 2% less and more volume (steps of 0.02 in ln V), and the shape and atoms relaxed, in the same magnetic order, the pressure changes by +1.31 and −1.26 GPa, which is a bulk modulus of 64.2 GPa. Each 1% of volume changes a by 0.15% and c by 0.70%.", "The integral of the spin density's size, which is 0.61 μB per atom, changes by −0.88% when squeezed and by +0.89% when stretched, so d ln m/d ln V is 0.44.", "The remaining notes are on the crystal's structure and ground state.", "The crystal's relaxation moved far from the starting structure.", "In its magnetic order, a distortion strains the crystal by up to 0.4%, which is averaged out in the structure that is given."]}, "run_times": {"this_property": ["r²SCAN relaxation in a fixed cell, 6 runs (16 atoms, 288 k-points, spin-polarised): from 25 s (2 steps) to 41 s (4 steps) on 16 vCPUs, summing to 3.3 min."]}}